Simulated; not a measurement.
{"material": "amorphous Hf₂Si₂O₅N₂", "defect": "Sn in place of Si", "method": "These results are calculated by density functional theory, in the hybrid HSE06 unless a key names another functional. The film is modelled by 6 periodic cells, with no surface, which were chosen from 12 for a low energy, a wide gap and few dangling bonds. First the learned potential PET-MAD-S 1.6 quenched them from the melt at about 70 K/ps, with springs to keep hot anions from pairing. r²SCAN then aged each by keeping whichever of over 100 local disturbances lowered it, and r²SCAN+rVV10 relaxed it to zero stress. Plain r²SCAN then relaxed its atoms once more. Each site is a random Si atom of a cell. The film only relaxes about the defect, and isn't melted or annealed with it, so an impurity that was there during growth may be bonded otherwise. Our plane-wave PAW DFT code relaxed each charge at fixed volume and spin, first in r²SCAN (500 eV) from distorted starts and from the neighbouring charges' structures, and then in HSE06 (450 eV) from the best of those, at Γ. Spin–orbit coupling and zero-point motion are left out. Charged cells have Kumagai and Oba's correction, and vertical levels that of Gake et al., both in our own code, with the film's dielectric constants from perturbation theory in r²SCAN, at Γ in one to three of its cells.", "known_error": "In our tests, mostly on vacancies, H and main-group guests in oxides and nitrides, a site's thermodynamic level in HSE06 moved by 0.05 eV in VASP at the same structures (root mean square), by 0.2 in a cell four times as large, and by 0.2 with 60% more starts, which moved a mean of six sites by 0.1. Most hardly moved, and a few by 1 eV or more. Those starts moved HSE06's vertical levels by 0.4 eV, and formation energies in both HSE06 and r²SCAN by 0.2, apart from two sites in Si₃N₄. Where we compared them, HSE06's gaps of such cells lay from about 1.5 eV under measured ones (SiO₂ and AlN) to about 1 over (Nb₂O₅), so whether a level near an edge is in a real film's gap isn't settled.", "check_against_measurements": "We found no measured level of an identified defect in an amorphous nitride. In HSE06, eleven vertical levels in amorphous oxides were 0.9 eV from measured absorption, photoemission and detrapping energies (root mean square), which misses our bar of 0.6, though an absorption also has the attraction that these leave out. The error in a change was 1.2 eV, against 2.1 for predicting none. HSE06's thermodynamic levels in two silicate glasses failed against redox potentials in melts: under 80% of pairs were in order, and changes were worse than predicting none. A melt compensates each charge and these cells don't, and the errors follow the defect's charge, by about 1 eV for each unit.", "definitions": "A level is the Fermi level at which two relaxed charges are equal in energy, whatever barrier lies between them. A vertical level keeps the atoms of its first charge, and has no attraction between electron and hole. Each method's edges are its own highest filled and lowest empty levels of the same cell with nothing added. They can be tail states, and they and the film's own traps can lie on the miscoordinated atoms that a fast quench leaves. U is the level at which a charge gains an electron less that at which it loses one. It is given only at sites where every carrier is on or beside the defect, and the spin on the Sn changes in both steps with no bond between anions made or broken, so its mean needn't be the difference of the mean levels. A carrier counts as spread if under about half of it lies in a sphere of 15 atoms' volume. So small a cell can't hold a shallow, hydrogen-like state. A state with no unpaired electron is spin-restricted. Each method has its own state of each charge, which is the lowest that it found, except that one with a spread carrier has to be 0.7 eV lower to count, and one with a carrier trapped elsewhere 0.5 eV. Charges that weren't tried can be lower, as the film itself can trap further carriers. A bond is any contact within 0.45 Å of the covalent radii's sum that no third atom bridges at over 80°. Formation energies have the Fermi level at the method's own valence edge, and exchange atoms with grey Sn and Si. They leave out what the glass itself gained, where undoing the defect shows a gain. If the Sn held all the change, its formal valence would be the charge plus 4.", "charges_tried": ["+1", "0", "−1", "−2"], "sites": 6, "levels": [{"charges": "+1/0", "above_valence_edge_in_hse06_ev": {"mean": 0.72, "standard_deviation": 0.21, "sites": 6}, "below_conduction_edge_in_hse06_ev": {"mean": 3.66, "standard_deviation": 0.28, "sites": 6}, "above_valence_edge_by_site_in_hse06_ev": [0.88, 0.49, 0.91, 0.93, 0.47, 0.68], "above_valence_edge_where_all_carriers_are_on_or_beside_the_defect_in_hse06_ev": {"mean": 0.49, "sites": 1}, "above_valence_edge_in_r2scan_ev": {"mean": 0.18, "standard_deviation": 0.17, "sites": 6}, "notes_on_hse06": ["At 5 of the 6 sites a carrier lies mainly on the film's atoms beyond the defect's first neighbours at charge +1, in a trap that the film has anyway or that the defect made.", "At 1 of the 6 sites the spin changes on the atoms beside the Sn, and hardly on the Sn itself."]}, {"charges": "0/−1", "above_valence_edge_in_hse06_ev": {"mean": 3.21, "standard_deviation": 0.78, "sites": 6}, "below_conduction_edge_in_hse06_ev": {"mean": 1.17, "standard_deviation": 0.94, "sites": 6}, "above_valence_edge_by_site_in_hse06_ev": [1.77, 3.47, 3.91, 3.75, 2.95, 3.42], "above_valence_edge_in_r2scan_ev": {"mean": 2.48, "standard_deviation": 0.7, "sites": 6}}, {"charges": "−1/−2", "above_valence_edge_in_hse06_ev": {"mean": 2.17, "standard_deviation": 0.78, "sites": 6}, "below_conduction_edge_in_hse06_ev": {"mean": 2.21, "standard_deviation": 0.94, "sites": 6}, "above_valence_edge_by_site_in_hse06_ev": [1.21, 2.38, 2.01, 3.27, 1.44, 2.73], "above_valence_edge_in_r2scan_ev": {"mean": 1.58, "standard_deviation": 0.71, "sites": 6}}, {"charges": "0/−2", "above_valence_edge_in_hse06_ev": {"mean": 2.69, "standard_deviation": 0.72, "sites": 6}, "below_conduction_edge_in_hse06_ev": {"mean": 1.69, "standard_deviation": 0.89, "sites": 6}, "above_valence_edge_by_site_in_hse06_ev": [1.49, 2.92, 2.96, 3.51, 2.19, 3.08], "above_valence_edge_in_r2scan_ev": {"mean": 2.03, "standard_deviation": 0.66, "sites": 6}}], "vertical_levels": [{"from_charge": "+1", "to_charge": "0", "above_valence_edge_in_hse06_ev": {"mean": 1.58, "sites": 1}, "below_conduction_edge_in_hse06_ev": {"mean": 2.59, "sites": 1}, "above_valence_edge_by_site_in_hse06_ev": [null, 1.58, null, null, null, null], "notes_on_hse06": ["At 5 of the 6 sites there is no value, as a carrier lay away from the defect, the orbital nearest the gap wasn't the defect's, the changed state wasn't found on it, or a calculation failed. The mean leaves such sites out."]}, {"from_charge": "0", "to_charge": "−1", "above_valence_edge_in_hse06_ev": {"mean": 3.86, "sites": 1}, "below_conduction_edge_in_hse06_ev": {"mean": 0.77, "sites": 1}, "above_valence_edge_by_site_in_hse06_ev": [3.86, null, null, null, null, null], "notes_on_hse06": ["At 5 of the 6 sites there is no value, as a carrier lay away from the defect, the orbital nearest the gap wasn't the defect's, the changed state wasn't found on it, or a calculation failed. The mean leaves such sites out."]}, {"from_charge": "−1", "to_charge": "0", "above_valence_edge_in_hse06_ev": {"mean": 1.34, "standard_deviation": 0.91, "sites": 6}, "below_conduction_edge_in_hse06_ev": {"mean": 3.05, "standard_deviation": 1.03, "sites": 6}, "above_valence_edge_by_site_in_hse06_ev": [-0.09, 0.83, 2.17, 2.32, 1.09, 1.72], "notes_on_hse06": ["At 1 of the 6 sites it lies within the valence band."]}, {"from_charge": "−1", "to_charge": "−2", "above_valence_edge_in_hse06_ev": {"mean": 3.89, "standard_deviation": 0.83, "sites": 6}, "below_conduction_edge_in_hse06_ev": {"mean": 0.49, "standard_deviation": 0.97, "sites": 6}, "above_valence_edge_by_site_in_hse06_ev": [2.39, 3.74, 4.55, 4.63, 3.74, 4.29], "notes_on_hse06": ["At 3 of the 6 sites it lies within the conduction band."]}, {"from_charge": "−2", "to_charge": "−1", "above_valence_edge_in_hse06_ev": {"mean": 0.96, "standard_deviation": 0.73, "sites": 5}, "below_conduction_edge_in_hse06_ev": {"mean": 3.38, "standard_deviation": 0.82, "sites": 5}, "above_valence_edge_by_site_in_hse06_ev": [0.17, 0.69, 0.53, 1.95, null, 1.47], "notes_on_hse06": ["At 1 of the 6 sites there is no value, as a carrier lay away from the defect, the orbital nearest the gap wasn't the defect's, the changed state wasn't found on it, or a calculation failed. The mean leaves such sites out."]}], "u_by_charge_in_hse06_ev": {"−1": {"mean": -1.04, "standard_deviation": 0.57, "sites": 6}}, "states_in_hse06": [{"charge": "+1", "sites_by_where_its_carriers_lie": {"some trapped elsewhere in the film": 5, "on or beside the defect": 1}, "sites_where_it_is_the_lowest_of_the_charges_tried_somewhere_in_the_gap": 6, "sites_by_unpaired_electrons": {"1": 6}, "sites_by_element_with_most_spin": {"N": 6}, "the_guests_spin_and_bonds_are_of": "the 1 of these sites with no carrier elsewhere", "spin_on_the_added_Sn_where_the_state_has_unpaired_electrons": {"mean": 0.0, "sites": 1}, "bonds_of_the_added_Sn": {"O": {"mean_number": 3.0, "mean_length_angstrom": 2.06}, "N": {"mean_number": 2.0, "mean_length_angstrom": 1.98}}, "formation_energy_in_r2scan_ev": {"mean": 3.97, "standard_deviation": 0.39, "sites": 6}}, {"charge": "0", "sites_where_it_is_the_lowest_of_the_charges_tried_somewhere_in_the_gap": 6, "sites_by_unpaired_electrons": {"0": 6}, "bonds_of_the_added_Sn": {"O": {"mean_number": 2.5, "mean_length_angstrom": 2.02}, "N": {"mean_number": 2.0, "mean_length_angstrom": 2.02}}, "formation_energy_in_r2scan_ev": {"mean": 4.15, "standard_deviation": 0.37, "sites": 6}}, {"charge": "−1", "sites_by_where_its_carriers_lie": {"on or beside the defect": 6}, "sites_where_it_is_the_lowest_of_the_charges_tried_somewhere_in_the_gap": 0, "sites_by_unpaired_electrons": {"1": 6}, "sites_by_element_with_most_spin": {"Sn": 6}, "spin_on_the_added_Sn_where_the_state_has_unpaired_electrons": {"mean": 0.45, "standard_deviation": 0.05, "sites": 6}, "bonds_of_the_added_Sn": {"O": {"mean_number": 2.0, "mean_length_angstrom": 2.13}, "N": {"mean_number": 1.8, "mean_length_angstrom": 2.08}}, "formation_energy_in_r2scan_ev": {"mean": 6.63, "standard_deviation": 0.58, "sites": 6}}, {"charge": "−2", "sites_by_where_its_carriers_lie": {"on or beside the defect": 6}, "sites_where_it_is_the_lowest_of_the_charges_tried_somewhere_in_the_gap": 6, "sites_by_unpaired_electrons": {"0": 6}, "bonds_of_the_added_Sn": {"N": {"mean_number": 1.8, "mean_length_angstrom": 2.16}, "O": {"mean_number": 1.2, "mean_length_angstrom": 2.15}, "Hf": {"mean_number": 0.3, "mean_length_angstrom": 3.2}}, "formation_energy_in_r2scan_ev": {"mean": 8.21, "standard_deviation": 1.14, "sites": 6}}], "film": {"cells": 6, "atoms_in_a_cell": {"Hf": 20, "N": 20, "O": 50, "Si": 20}, "atoms_of_all_its_cells_by_number_of_bonds_in_r2scan": {"Hf": {"4": 2, "5": 24, "6": 61, "7": 29, "8": 3, "9": 1}, "N": {"3": 69, "4": 50, "5": 1}, "O": {"2": 114, "3": 172, "4": 14}, "Si": {"4": 116, "5": 4}}, "density_in_r2scan_rvv10_g_per_cm3": 6.23, "static_dielectric_constant_in_r2scan": 11.96, "electronic_dielectric_constant_in_r2scan": 3.82, "gap_in_hse06_ev": 4.39, "gap_in_r2scan_ev": 3.43, "cells_found_to_trap_one_hole_stably_with_nothing_added_in_hse06": "6 of 6", "level_of_that_hole_above_valence_edge_in_hse06_ev": {"mean": 0.72, "standard_deviation": 0.17, "sites": 6}, "cells_found_to_trap_one_electron_stably_with_nothing_added_in_hse06": "6 of 6", "level_of_that_electron_above_valence_edge_in_hse06_ev": {"mean": 3.81, "standard_deviation": 0.25, "sites": 6}}, "run_times": ["a batch of r²SCAN relaxations in our DFT code, 109 runs (110 atoms): 11 to 812 s each on 16 vCPUs (AMD EPYC, Intel Xeon).", "a batch of HSE06 relaxations in our DFT code, 38 runs (110 atoms): 49 to 959 s each on 16 vCPUs (AMD EPYC, Intel Xeon).", "a batch of HSE06 single points in our DFT code, 6 runs (110 atoms): 175 to 3,175 s each on 16 vCPUs (AMD EPYC)."]}